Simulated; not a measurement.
{"formula": "YFe6Ge6", "space_group": "Immm", "property": "altermagnetism and spin splitting", "method": {"name": "r²SCAN", "program": "dft", "known_error": "Its classing of a given order agreed with a second analysis for all 137 antiferromagnets in our tests, so it is as sure as the calculated order and structure."}, "notes": ["The remaining notes are on the crystal's structure and ground state.", "r²SCAN puts the magnetic metals Cr, Fe and Co too low in energy beside many of their compounds, so one that has been made can seem unstable, most of all where that element is among its competing phases.", "r²SCAN can give a metal moments that are too large, or that the real one lacks, and can choose the wrong order."], "values": {"is_altermagnet": false, "largest_spin_moment_within_a_sphere_μB": 2.55, "best_other_order_less_best_altermagnet_meV_per_magnetic_atom": -142}, "measured": ["Measured on YFe6Ge6 (Cmcm): ordered moment 1.88 μB (for Fe, 2 K, neutron powder diffraction)."], "structure": {"cell": {"a": 5.127, "b": 8.172, "c": 8.85}, "sites": [["Y", "2a", 0, 0, 0], ["Fe", "4h", 0, 0.2481, 0.5], ["Fe", "8k", 0.25, 0.25, 0.25], ["Ge", "4g", 0, 0.347, 0], ["Ge", "4i", 0, 0, 0.336], ["Ge", "4j", 0.5, 0, 0.1676]], "relaxed_in": "r²SCAN", "starting_structure": "a calculated one from the Alexandria database"}, "ground_state": {"method": "r²SCAN", "program": "dft", "energy_above_hull_meV_per_atom": 4, "magnetic_order": "antiferromagnetic"}, "notes_on_the_results": {"notes": ["In the calculated order, spins are parallel out to 2.56 Å, and opposed in all of the Fe1–Fe1 pairs at 4.05 Å and in all of the Fe2–Fe2 pairs at 4.09 Å. An element's sites are numbered as they come in the structure. The real crystal's pattern can be another.", "It isn't an altermagnet, since a translation takes one spin's atoms to the other's, which makes the two spins' bands the same at every k-point. Of the orders that were searched, the best altermagnet lies 142 meV per Fe higher. That compares the best order of each sort on the structure and k-points of the search's rougher runs, and so leaves out what each gains by relaxing."]}}